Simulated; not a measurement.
{"formula": "Rb2AgCl3F", "space_group": "Immm", "property": "relaxed structure and formation energy", "method": {"name": "r²SCAN+rVV10", "program": "dft"}, "notes": ["A learned potential took the relaxation's first steps, and DFT finished it. No distortion of lower symmetry was looked for, except any that an order of spins or orbitals brings, so the crystal may be unstable against one.", "The hull is built from a list of measured and predicted phases of these elements, in the same method. Most of those were relaxed by a learned potential and then loosely by DFT, which in a few left the potential's cell as it was.", "In our tests the cohesive energies of 22 transition metals missed by 0.4 eV per atom on average, and a compound carries its elements' errors in proportion.", "The states at the Fermi level are averaged over about 0.1 eV.", "A label such as Cl1 counts that element's sites, in the structure's order.", "The formation energy is relative to bcc Rb, fcc Ag, Cl₂ molecules and F₂ molecules.", "Our list of phases has no other structure of this formula, so none was compared.", "Without a U, r²SCAN+rVV10 can turn an insulating oxide or halide with moments into a metal.", "r²SCAN+rVV10 can give a metal moments that are too large, or that the real one lacks, and can choose the wrong order."], "caution": "Some of these results are doubtful; see the notes after them.", "structure": {"cell": {"a": 4.487, "b": 4.938, "c": 16.336}, "sites": [["Rb", "4i", 0, 0, 0.3594], ["Ag", "2a", 0, 0, 0], ["Cl", "2d", 0.5, 0, 0.5], ["Cl", "4i", 0, 0, 0.1594], ["F", "2b", 0, 0.5, 0.5]], "relaxed_in": "r²SCAN+rVV10", "before_relaxation": {"source": "a calculated one from the Alexandria database", "space_group": "Immm", "cell": {"a": 4.683, "b": 5.02, "c": 16.613}, "sites": [["Rb", "4i", 0, 0, 0.3613], ["Ag", "2a", 0, 0, 0], ["Cl", "2d", 0.5, 0, 0.5], ["Cl", "4i", 0, 0, 0.1576], ["F", "2b", 0, 0.5, 0.5]]}}, "values": {"formation_energy_eV_per_atom": -1.772, "energy_above_hull_meV_per_atom": 37, "cohesive_energy_eV_per_atom": 3.15, "band_gap_eV": 0.0, "states_at_fermi_level_per_eV_per_atom": 0.29, "unenhanced_sommerfeld_coefficient_mJ_per_K2_per_mol_of_atoms": 0.69, "density_g_per_cm3": 3.71, "volume_Å3_per_atom": 25.86, "magnetic_order": "antiferromagnetic", "kind_of_order_is_decided_in_this_method": false, "net_moment_μB_per_formula_unit": 0.0, "dimensions_of_bonding": 3, "is_polar": false, "nearest_neighbours_Å": {"Ag–F": 2.24, "Ag–Cl": 2.47, "Rb–Cl": 3.21}, "neighbours": {"Rb": "7 Cl (2 at 3.21, 1 at 3.27 and 4 at 3.35 Å) and 2 F at 3.37 Å", "Ag": "2 F at 2.24 Å (180° apart) and 4 Cl (2 at 2.47 and 2 at 2.60 Å) [AgF₂Cl₄ octahedron]", "Cl1": "2 Ag at 2.47 Å (180° apart) and 4 Rb at 3.21 Å", "Cl2": "1 Ag at 2.60 Å and 5 Rb (1 at 3.27 and 4 at 3.35 Å)", "F": "2 Ag at 2.24 Å (180° apart) and 4 Rb at 3.37 Å"}, "lowest_mixture_of_other_formulas": [{"formula": "RbAgCl3", "space_group": "Pm-3m", "share_of_atoms": 0.714, "formation_energy_eV_per_atom": -1.366, "structure_is_from": "the Materials Project"}, {"formula": "RbF", "space_group": "Fm-3m", "share_of_atoms": 0.286, "formation_energy_eV_per_atom": -2.916, "structure_is_from": "the Materials Project"}], "energy_above_that_mixture_meV_per_atom": 37}, "notes_on_the_results": {"notes": ["Through its 4 Cl and 2 F, Ag shares corners with 4 Ag (Ag–F/Cl–Ag 180°). That count leaves out Rb.", "The magnetic order is undecided, since the lowest states are too close to rank with confidence.", "Its electrons could fill whole bands, but these overlap the next by at least 1.69 eV."], "on_the_method": {"known_error": "On compounds with a large volume per atom in our tests, it missed measured formation enthalpies by 0.06 eV per atom and volumes by 1.7% on average. Its competing phases and elements may have used any of our builds. Put on one zero, their energies agreed within 0.13 meV per atom in nine of ten, but about one magnetic run in fifty ended in another state."}}, "run_times": {"relaxation_and_ground_state": ["The learned potential PET-MAD, first guess at the structure, which DFT may not use (7 atoms): 11 s on 4 vCPUs (Intel Xeon).", "r²SCAN+rVV10 single point, 5 runs (7 atoms): from 9 s (144 k-points, light settings) to 19 s (480 k-points) on 4 vCPUs (Intel Xeon), summing to 63 s.", "r²SCAN+rVV10 single point, 5 runs (14 atoms, spin-polarised): from 6 s (60 k-points, light settings) to 17 s (240 k-points) on 16 vCPUs (Intel Xeon), summing to 54 s.", "r²SCAN+rVV10 relaxation, 7 runs (spin-polarised): from 14 s (7 atoms, 240 k-points, 2 steps) to 71 s (14 atoms, 240 k-points, 8 steps) on 16 vCPUs, summing to 3.8 min.", "r²SCAN+rVV10 relaxation, 4 runs (spin-polarised): from 53 s (7 atoms, 240 k-points, 2 steps) to 28 min (14 atoms, 112 k-points, 15 steps) on 16 vCPUs, summing to 48 min.", "r²SCAN+rVV10 relaxation (14 atoms, 240 k-points, spin-polarised, 8 steps): 10 min on 32 vCPUs (Intel Xeon).", "r²SCAN+rVV10 single point, 6 runs: from 42 s (7 atoms, 480 k-points) to 5.0 min (14 atoms, 240 k-points, spin-polarised) on 16 vCPUs (Intel Xeon), summing to 14 min.", "r²SCAN+rVV10 single point with band energies (14 atoms, 240 k-points, bands at 150 k-points, spin-polarised): 21 s on 16 vCPUs (AMD EPYC).", "Together these used 23 vCPU-hours."]}}